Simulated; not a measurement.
{"formula": "KIrH2Cl8", "space_group": "P-1", "property": "electric field gradients and quadrupole couplings", "method": {"name": "r²SCAN+rVV10", "program": "dft", "known_error": "These runs use the DFT code's usual PAW data, as the ground state did."}, "notes": ["The gradients are for atoms at rest. Vzz is the tensor's principal value of largest size. A coupling is the size of eQVzz/h, for the isotope's tabulated quadrupole moment Q (Stone, IAEA, INDC(NDS)-0833, 2021). A site's number counts its element's sites in the structure's order.", "Spin–orbit coupling is left out, which can move the gradients at and beside Ir. In our tests it moved some heavy elements' by next to nothing, and Bi's in Bi₂Se₃ by over half.", "The gradients are those of the magnetic state, whose order, uneven filling of the orbitals or slight distortion can give a site a gradient or an asymmetry that the structure's symmetry forbids. Where it makes a site's atoms differ, the largest is given. An NQR line leaves out the hyperfine field of that order, which would split it.", "Our tests had no ²H.", "The gradient at Ir depends on how its open d shell is filled, which spin–orbit coupling, left out here, can change. In our tests on four salts of Fe with nearly degenerate d orbitals, the splittings were mostly 1.6 to 3 times too large.", "The remaining notes are on the crystal's structure and ground state.", "Without a U, the gap in r²SCAN+rVV10 of a compound with moments on an open d shell can be several times too narrow.", "The magnetic orders were compared without spin–orbit coupling, which is strong on Ir, and can change which is lowest.", "r²SCAN+rVV10 can choose the wrong magnetic order, or give one to a crystal that really has none."], "caution": "The crystal's structure or ground state is in some doubt; see the notes after the results.", "values": {"sites": {"K": {"Vzz_1e21_V_per_m2": -0.66, "asymmetry": 0.41, "isotope": "39K", "quadrupole_coupling_size_MHz": 0.961, "highest_NQR_line_MHz": 0.494}, "Ir": {"Vzz_1e21_V_per_m2": 24.6, "asymmetry": 0.77, "Vzz_axis": "at 27° to its shortest bond (to Cl)", "isotope": "191Ir", "quadrupole_coupling_size_MHz": 486, "highest_NQR_line_MHz": 266}, "H": {"Vzz_1e21_V_per_m2": 2.03, "asymmetry": 0.01, "isotope": "2H", "quadrupole_coupling_size_MHz": 0.14, "highest_NQR_line_MHz": 0.105}, "Cl1": {"Vzz_1e21_V_per_m2": 22.5, "asymmetry": 0.31, "isotope": "35Cl", "quadrupole_coupling_size_MHz": 44.5, "highest_NQR_line_MHz": 22.6}, "Cl2": {"Vzz_1e21_V_per_m2": 19.5, "asymmetry": 0.12, "isotope": "35Cl", "quadrupole_coupling_size_MHz": 38.4, "highest_NQR_line_MHz": 19.3}, "Cl3": {"Vzz_1e21_V_per_m2": 21.9, "asymmetry": 0.14, "isotope": "35Cl", "quadrupole_coupling_size_MHz": 43.2, "highest_NQR_line_MHz": 21.6}, "Cl4": {"Vzz_1e21_V_per_m2": 27.8, "asymmetry": 0.09, "isotope": "35Cl", "quadrupole_coupling_size_MHz": 54.9, "highest_NQR_line_MHz": 27.5}}}, "structure": {"cell": {"a": 5.903, "b": 6.157, "c": 7.777, "alpha": 73.21, "beta": 80.48, "gamma": 82.06}, "sites": [["K", "1a", 0, 0, 0], ["Ir", "1g", 0, 0.5, 0.5], ["H", "2i", 0.3815, 0.1721, 0.2818], ["Cl", "2i", 0.0991, 0.5302, 0.7672], ["Cl", "2i", 0.3242, 0.6608, 0.3454], ["Cl", "2i", 0.202, 0.1401, 0.5523], ["Cl", "2i", 0.4528, 0.2124, 0.1081]], "relaxed_in": "r²SCAN+rVV10", "starting_structure": "a calculated one from the Alexandria database"}, "ground_state": {"method": "r²SCAN+rVV10", "program": "dft", "energy_above_hull_meV_per_atom": 18, "magnetic_order": "antiferromagnetic"}, "notes_on_the_results": {"notes": ["By Löwdin's projections in the DFT code, Ir's d orbitals hold 7.23 electrons, and dxy + dx²−y² − (dxz + dyz)/2 − dz² is +0.37, with z along the axis of Vzz. These counts move charge from anions to cations, so they compare only between sites with like neighbours, and to about 0.03 electron. A positive imbalance makes Vzz more positive, but uneven p orbitals, which aren't counted, often outweigh it.", "The gradient at Ir is less sure than the known error says.", "The remaining notes are on the crystal's structure and ground state.", "The crystal's relaxation moved far from the starting structure.", "The crystal's strongest bonds, judged by their lengths, formed chains before its relaxation, and now form a three-dimensional network.", "By the formula's charges, its Ir has four 5d electrons, and in an octahedron spin–orbit coupling usually leaves such an ion with no moment (J = 0). So the real crystal may well have no moments on Ir, and no order of them. In our tests K₂OsBr₆ and Ba₂YIrO₆ kept their moments even with the coupling, though both are really non-magnetic (Warzanowski et al., doi:10.1103/PhysRevB.108.125120, 2023; and Hammerath et al., arXiv:1707.06027, 2017)."]}, "run_times": {"this_property": ["r²SCAN+rVV10 single point with electric field gradients (24 atoms, 192 k-points, spin-polarised): 72 s on 16 vCPUs (Intel Xeon).", "r²SCAN+rVV10 single point (24 atoms, 192 k-points, spin-polarised): 3.7 min on 16 vCPUs (Intel Xeon).", "Together these used 79 vCPU-minutes."]}}